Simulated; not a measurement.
{"formula": "NaNiF3", "space_group": "Pnma", "property": "magnetic ground state among collinear orders", "method": {"name": "r²SCAN+U (U = 2.4 eV on Ni)", "program": "dft", "known_error": "On oxides and halides with a U in our tests, it told rightly whether a magnet has a net moment or is an antiferromagnet in 158 of 184, missed measured ordered moments by 0.3 μB on average, and gave an order to 10 of 11 that really have none. Its competing phases and elements may have used one too. Put on one zero, their energies agreed within 0.13 meV per atom in nine of ten, but about one magnetic run in fifty ended in another state."}, "notes": ["The moments are spins alone, and a site's is that within a sphere whose radius is about 0.4 of its atom's shortest bond.", "In our tests on five chlorides and bromides, the gap in r²SCAN with a U was up to 1.5 eV too narrow. We have tested no fluoride, whose gap may be several eV too narrow."], "caution": "Some of these results are doubtful; see the notes after them.", "values": {"magnetic_order": "antiferromagnetic", "kind_of_order_is_decided_in_this_method": true, "net_moment_μB_per_formula_unit": 0.0, "site_moments_μB": {"Ni": [1.74, -1.74]}, "list_of_orders": [{"order": "the ground state's order (spins opposed in all of the Ni–Ni pairs at 3.83 Å, all at 3.84 Å and none at 5.33 Å)", "energy_meV_per_magnetic_atom": -40}, {"order": "spins opposed in half of the Ni–Ni pairs at 3.83 Å, all at 3.84 Å and none at 5.33 Å", "energy_meV_per_magnetic_atom": -33}, {"order": "spins opposed in none of the Ni–Ni pairs at 3.83 Å, all at 3.84 Å and none at 5.33 Å", "energy_meV_per_magnetic_atom": -27}, {"order": "spins opposed in all of the Ni–Ni pairs at 3.83 Å, half at 3.84 Å and all at 5.33 Å", "energy_meV_per_magnetic_atom": -27}, {"order": "parallel spins", "energy_meV_per_magnetic_atom": 0}]}, "measured": ["The measured magnetic order is antiferromagnetic, in a G-type pattern, by neutron diffraction, at low temperature (quoted by Morley et al., APL Materials, 2020).", "A real order can be non-collinear, or repeat over a longer distance than any of the few arrangements that are calculated.", "Measured on NaNiF3 (phase not stated): saturation moment per atom 0.0118 μB (in a saturating field, 77 K, weak ferromagnetic moment of canted antiferromagnet)."], "structure": {"cell": {"a": 5.539, "b": 7.652, "c": 5.325}, "sites": [["Na", "4c", 0.0622, 0.25, 0.4819], ["Ni", "4a", 0, 0, 0], ["F", "4c", 0.4633, 0.25, 0.6073], ["F", "8d", 0.1997, 0.5557, 0.6954]], "relaxed_in": "r²SCAN+U (U = 2.4 eV on Ni)", "starting_structure": "a measured one from the Crystallography Open Database"}, "ground_state": {"method": "r²SCAN+U", "program": "dft", "energy_above_hull_meV_per_atom": 0}, "notes_on_the_results": {"notes": ["By their coarse meshes of k-points, the list's energies can be several meV off.", "Spins are opposed in all of the Ni–Ni pairs at 3.83 Å and in all at 3.84 Å. The spins form alternating (110) layers, 2.2 Å apart. The pairs that F bridges at over 140° are Ni–F–Ni at 3.83 Å (145°) and 3.84 Å (146°), all opposed.", "This is the lowest state found from 18 collinear starts. The list's distances and energies, per Ni, are from rougher runs with fewer k-points, on the structure relaxed from parallel spins. With the full k-points, and relaxed only where that promised a gain, this state lies 40 meV per Ni below parallel spins. Relaxing this order promised next to no gain, so its structure is the one to which the parallel start relaxed. The list leaves out further states, from −27 up."]}}